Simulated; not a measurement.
{"material": "amorphous SiO₂/largely crystalline HfO₂ with an oxide layer of 75% Ti and 25% V", "family": "dipole layers between amorphous silica and largely crystalline hafnia", "design": {"dopant": "V", "codopant": "Ti", "share": 75}, "added_cations_1e14_per_cm2": {"Ti": 5.44, "V": 1.81}, "method": "Learned potentials made this structure. NEP89 quenched the two films, and PET-MAD relaxed them, and then, with every mass set to 25 u, melted the middle of the stack at 5000 K, held it at 3200 K for 4.5 ps, cooled it to 1400 K in 9 ps and then to 100 K, and relaxed it. r²SCAN at 500 eV (PAW, Γ point, dipole correction) then relaxed it for up to 12 steps, towards 0.12 eV/Å. Atoms tagged 0 stayed where the potentials put them, and those tagged 2 moved as one body. The undoped stacks' and crystalline oxides' values were calculated beforehand in the DFT code, with the same PAW files. A threshold shift is the vacuum step of a blank, which is the same stack with a layer of HfO₂, less this stack's.", "check_against_measurements": "This method missed its check: for six elements, differences between mean shifts were 0.32 V off, where 0.25 was allowed and predicting no change gives 0.44. That supports a large change's direction, and not its size. The other quantities are unchecked. Measured with Ti alone, in other stacks: about +0.25 V for 1 nm of its oxide (Maeng et al., Applied Physics Letters 96, 082905, 2010). No measured shift was compared for V.", "limits": "There is no silicon channel, gate metal or fixed charge, and the layer was put at the interface by hand. The potentials have no explicit long-range electrostatics. PET-MAD's energies favour large dipoles more than r²SCAN's do, so it probably exaggerates differences between layers. The slab's free faces can set its gap. The melt's height is fixed by an assumed volume for each oxide, which the added thickness mostly repeats.", "note": "This is one small glass. Its step scatters from glass to glass by 0.6 to 1.2 V, depending on the layer, so only the mean of many is a prediction. A state's shares are as the DFT code divides it among the atoms, and another division would give other shares.", "zero_of_the_shifts": "The blank only adds HfO₂ to HfO₂, which should shift nothing, yet its vacuum step lies 0.26 ± 0.05 V from that of the stack with no layer, for an unknown cause. So the zero of these shifts is unsure by about that much, and those from the blank were mostly more negative than the measured ones. This layer's mean shift is negative from the blank and positive from the stack with no layer, so the calculation doesn't show which way it moves a threshold.", "threshold_shift_of_all_cells_V": {"mean": -0.18, "standard_error": 0.066, "cells": 126, "mean_from_the_stack_with_no_layer": 0.095}, "r2SCAN": {"vacuum_step_hafnia_less_silica_eV": -1.017, "slab_gap_eV": 3.044, "highest_filled_state_shares": {"O": 0.94, "Si": 0.01, "Hf": 0.03, "Ti": 0.02, "V": 0.0}, "lowest_empty_state_shares": {"O": 0.25, "Si": 0.0, "Hf": 0.02, "Ti": 0.2, "V": 0.52}, "threshold_shift_V": 0.563, "largest_force_left_eV_per_angstrom": 0.109, "dopants": {"Ti": {"effective_coordination_number": 4.13, "oxygen_bond_angstrom": 1.849, "share_of_its_oxygens_on_Si": 0.38, "share_of_its_oxygens_on_Hf": 0.38}, "V": {"effective_coordination_number": 3.79, "oxygen_bond_angstrom": 1.713, "share_of_its_oxygens_on_Si": 0.0, "share_of_its_oxygens_on_Hf": 0.88}}, "Si_O_Si_bridges": 43, "oxygens_on_one_Si": 10, "O_O_bonds": 0}, "structure_from_the_learned_potentials": {"cell_angstrom": [10.5, 10.5, 30.0], "elements": "O O Si Si Si O O O Si O O Si O O Si O Si O Si Si O O O O O Si O Si O O O O Si O Si Si O O Si O O O O Si O O O O O O Si O O Si O O O O O O Si O Si O Si Si O O O Si Si O O O O O O O Hf O O Hf O Hf O Hf Hf O Hf O Hf Hf O O Hf O O O Hf O O O O O O Hf O O Hf O O Hf O O Hf O Hf O Hf O Hf Hf Hf O Hf O Hf O O O Hf O O O O O O O O O Hf O O Hf Ti O O V O Ti O O O Ti O O O O O V O Ti O O O O Ti O Ti", "tags": "1110001110011001101110100001111000000010001001111010111100111110101110002211112111212211122112112221222112211121111121111221221112121211221111121111111111111111111111111", "positions_angstrom": [[4.931, 8.876, 11.07], [0.406, 0.858, 10.133], [0.959, 7.132, 11.158], [5.177, 0.056, 7.217], [10.236, 8.836, 7.603], [8.065, 0.122, 8.916], [4.589, 2.847, 9.964], [7.656, 3.781, 16.247], [7.31, 4.225, 12.148], [1.141, 4.42, 7.996], [4.697, 5.555, 6.036], [3.401, 3.559, 10.817], [1.126, 4.117, 15.853], [2.021, 5.082, 5.632], [1.091, 3.98, 6.43], [4.572, 6.66, 12.6], [1.82, 9.327, 12.82], [6.965, 6.523, 7.18], [9.518, 0.049, 9.842], [5.924, 3.696, 9.643], [1.142, 6.5, 9.675], [5.476, 10.496, 8.78], [8.069, 6.718, 9.606], [4.266, 1.364, 6.818], [8.49, 2.088, 7.187], [3.159, 6.142, 6.162], [2.283, 10.496, 5.846], [4.908, 10.338, 10.328], [3.948, 3.945, 12.281], [2.161, 2.53, 10.75], [6.264, 4.613, 10.957], [9.384, 10.019, 6.807], [2.674, 8.983, 6.36], [4.204, 9.258, 6.937], [2.622, 1.268, 6.83], [8.585, 3.684, 6.843], [8.774, 4.814, 8.024], [2.877, 6.382, 7.749], [2.014, 1.095, 9.992], [6.706, 0.15, 6.61], [2.934, 7.616, 5.478], [1.292, 8.655, 7.191], [0.831, 3.618, 13.008], [8.154, 0.487, 7.338], [1.854, 2.555, 6.251], [8.675, 0.608, 11.109], [3.03, 4.849, 9.929], [0.782, 8.81, 13.94], [7.106, 2.564, 9.598], [9.471, 7.399, 7.41], [7.354, 1.554, 10.916], [7.084, 4.106, 6.252], [7.453, 7.76, 11.944], [6.58, 3.341, 15.089], [5.984, 0.734, 11.179], [3.346, 8.983, 13.239], [10.009, 3.853, 5.997], [5.543, 4.683, 8.4], [1.6, 0.43, 12.617], [9.892, 7.398, 11.376], [8.451, 6.76, 11.178], [1.465, 6.162, 12.349], [4.667, 8.31, 12.594], [2.164, 1.002, 8.39], [7.428, 8.528, 13.383], [2.068, 5.464, 8.812], [7.035, 1.812, 14.791], [3.336, 0.256, 10.464], [7.673, 2.663, 12.079], [8.352, 6.4, 8.042], [6.032, 5.204, 6.926], [10.206, 9.215, 9.183], [9.204, 3.308, 22.877], [1.699, 10.169, 22.259], [4.495, 1.411, 20.867], [9.9, 1.663, 14.072], [9.787, 0.033, 18.872], [6.858, 4.701, 20.303], [3.141, 8.569, 22.707], [8.043, 10.04, 13.365], [4.087, 3.639, 19.768], [10.09, 8.029, 15.322], [9.783, 8.652, 24.522], [5.514, 3.571, 21.32], [1.729, 1.574, 24.183], [2.91, 1.532, 22.521], [5.323, 7.248, 20.436], [4.722, 5.655, 21.677], [10.072, 3.729, 17.096], [3.958, 3.351, 22.673], [8.516, 1.389, 22.673], [0.585, 0.087, 20.498], [1.969, 5.066, 20.697], [6.64, 4.725, 23.418], [5.791, 0.007, 21.617], [9.5, 10.104, 15.804], [9.595, 7.002, 22.636], [7.042, 7.715, 24.448], [5.766, 6.589, 23.497], [6.316, 2.315, 18.878], [9.71, 10.144, 22.382], [1.334, 3.524, 22.384], [1.81, 8.62, 24.337], [6.662, 2.139, 22.158], [7.165, 10.268, 17.618], [0.456, 6.895, 24.097], [1.553, 6.784, 22.398], [9.836, 1.728, 20.98], [2.455, 8.266, 18.633], [5.778, 5.303, 17.51], [1.722, 4.999, 24.406], [3.564, 1.657, 19.046], [4.959, 3.582, 15.259], [5.069, 6.378, 15.222], [7.935, 1.054, 18.927], [9.131, 7.913, 17.224], [8.549, 5.212, 22.638], [7.595, 0.284, 20.649], [7.106, 4.077, 18.404], [6.622, 4.37, 13.655], [0.366, 3.411, 20.563], [2.853, 5.145, 22.698], [0.341, 3.357, 24.078], [0.858, 3.908, 18.671], [8.212, 8.512, 23.043], [9.725, 1.392, 24.365], [0.505, 6.695, 20.571], [0.908, 8.641, 20.122], [3.201, 5.52, 16.827], [7.209, 10.305, 23.041], [0.39, 0.013, 17.258], [9.746, 5.183, 24.418], [5.497, 9.326, 19.903], [5.226, 8.36, 22.26], [7.215, 6.955, 21.944], [1.271, 8.708, 16.948], [3.771, 6.735, 23.759], [4.137, 10.493, 22.945], [9.176, 7.388, 19.896], [4.006, 6.526, 19.037], [2.807, 4.862, 18.788], [1.928, 1.769, 20.599], [10.498, 6.162, 14.848], [0.517, 10.242, 23.971], [8.518, 0.704, 14.613], [1.407, 6.573, 18.745], [3.295, 8.172, 20.707], [4.678, 6.41, 16.826], [3.081, 2.996, 17.56], [5.628, 9.451, 18.047], [6.712, 7.476, 18.734], [5.843, 8.703, 13.644], [4.365, 8.211, 17.262], [2.929, 3.52, 15.772], [0.086, 1.892, 16.816], [8.778, 5.395, 18.035], [9.761, 5.022, 20.951], [8.493, 5.294, 11.924], [1.626, 8.592, 11.367], [8.405, 7.066, 18.445], [2.419, 2.053, 14.844], [4.578, 5.136, 13.57], [1.98, 0.077, 18.767], [4.506, 0.33, 17.946], [2.952, 5.015, 14.392], [8.862, 2.894, 18.637], [1.112, 1.929, 13.549], [8.302, 7.774, 14.487], [1.153, 5.195, 13.86]]}, "structure_after_r2SCAN": {"cell_angstrom": [10.5, 10.5, 30.0], "elements": "O O Si Si Si O O O Si O O Si O O Si O Si O Si Si O O O O O Si O Si O O O O Si O Si Si O O Si O O O O Si O O O O O O Si O O Si O O O O O O Si O Si O Si Si O O O Si Si O O O O O O O Hf O O Hf O Hf O Hf Hf O Hf O Hf Hf O O Hf O O O Hf O O O O O O Hf O O Hf O O Hf O O Hf O Hf O Hf O Hf Hf Hf O Hf O Hf O O O Hf O O O O O O O O O Hf O O Hf Ti O O V O Ti O O O Ti O O O O O V O Ti O O O O Ti O Ti", "tags": "1110001110011001101110100001111000000010001001111010111100111110101110002211112111212211122112112221222112211121111121111221221112121211221111121111111111111111111111111", "positions_angstrom": [[4.852, 8.874, 11.044], [0.376, 0.88, 10.091], [0.877, 7.173, 11.084], [5.177, 0.056, 7.217], [10.236, 8.836, 7.603], [8.065, 0.122, 8.916], [4.535, 2.842, 9.955], [7.359, 4.053, 16.211], [7.186, 4.315, 12.144], [1.141, 4.42, 7.996], [4.697, 5.555, 6.036], [3.358, 3.547, 10.824], [0.728, 4.103, 15.718], [2.021, 5.082, 5.632], [1.091, 3.98, 6.43], [4.428, 6.643, 12.547], [1.724, 9.335, 12.744], [6.965, 6.523, 7.18], [9.495, 0.057, 9.836], [5.873, 3.693, 9.639], [1.102, 6.497, 9.633], [5.476, 10.496, 8.78], [8.007, 6.728, 9.583], [4.266, 1.364, 6.818], [8.49, 2.088, 7.187], [3.159, 6.142, 6.162], [2.283, 10.496, 5.846], [4.896, 10.345, 10.321], [3.852, 3.898, 12.311], [2.105, 2.518, 10.795], [6.159, 4.643, 10.934], [9.384, 10.019, 6.807], [2.674, 8.983, 6.36], [4.204, 9.258, 6.937], [2.622, 1.268, 6.83], [8.585, 3.684, 6.843], [8.774, 4.814, 8.024], [2.877, 6.382, 7.749], [1.993, 1.082, 9.995], [6.706, 0.15, 6.61], [2.934, 7.616, 5.478], [1.292, 8.655, 7.191], [0.545, 3.736, 12.88], [8.154, 0.487, 7.338], [1.854, 2.555, 6.251], [8.662, 0.672, 11.098], [2.996, 4.847, 9.951], [0.643, 8.848, 13.837], [7.071, 2.58, 9.608], [9.471, 7.399, 7.41], [7.323, 1.598, 10.944], [7.084, 4.106, 6.252], [7.393, 7.991, 11.797], [6.344, 3.503, 15.041], [5.968, 0.741, 11.182], [3.224, 8.95, 13.212], [10.009, 3.853, 5.997], [5.543, 4.683, 8.4], [1.581, 0.428, 12.475], [9.817, 7.454, 11.307], [8.35, 6.874, 11.151], [1.341, 6.242, 12.317], [4.539, 8.288, 12.547], [2.164, 1.002, 8.39], [7.287, 8.684, 13.276], [2.068, 5.464, 8.812], [6.9, 2.013, 14.793], [3.338, 0.287, 10.45], [7.599, 2.753, 12.091], [8.352, 6.4, 8.042], [6.032, 5.204, 6.926], [10.206, 9.215, 9.183], [8.563, 3.476, 22.684], [1.057, 10.337, 22.066], [3.888, 1.588, 20.71], [9.837, 1.573, 13.734], [9.352, 0.298, 18.587], [6.456, 4.797, 20.356], [2.5, 8.737, 22.514], [7.73, 10.249, 13.343], [3.579, 3.826, 19.628], [9.922, 8.137, 15.246], [9.142, 8.82, 24.329], [4.924, 3.766, 21.241], [1.088, 1.742, 23.99], [2.269, 1.7, 22.328], [4.754, 7.455, 20.269], [4.125, 5.845, 21.493], [9.51, 3.96, 16.877], [3.317, 3.519, 22.48], [7.874, 1.558, 22.48], [-0.006, 0.259, 20.308], [1.381, 5.233, 20.5], [5.998, 4.893, 23.225], [5.166, 0.184, 21.442], [9.229, 10.162, 15.618], [8.954, 7.17, 22.443], [6.4, 7.884, 24.255], [5.125, 6.757, 23.304], [5.914, 2.529, 18.708], [9.068, 10.312, 22.189], [0.692, 3.692, 22.191], [1.169, 8.788, 24.144], [6.006, 2.268, 22.027], [6.695, 10.43, 17.536], [-0.186, 7.063, 23.904], [0.911, 6.952, 22.205], [9.204, 1.867, 20.782], [1.944, 8.427, 18.488], [5.246, 5.39, 17.536], [1.08, 5.168, 24.213], [3.022, 1.821, 18.902], [4.726, 3.721, 15.16], [4.724, 6.485, 15.211], [7.484, 1.258, 18.795], [8.654, 8.086, 17.037], [7.908, 5.38, 22.445], [6.994, 0.45, 20.458], [6.679, 4.315, 18.427], [6.457, 4.49, 13.623], [-0.292, 3.579, 20.295], [2.211, 5.313, 22.505], [-0.3, 3.525, 23.885], [0.358, 4.054, 18.438], [7.57, 8.68, 22.85], [9.084, 1.56, 24.172], [-0.082, 6.884, 20.356], [0.336, 8.834, 19.91], [2.741, 5.688, 16.688], [6.567, 10.474, 22.848], [0.01, 0.329, 17.024], [9.104, 5.351, 24.225], [4.871, 9.508, 19.72], [4.584, 8.528, 22.067], [6.566, 7.152, 21.738], [0.79, 8.936, 16.801], [3.13, 6.904, 23.566], [3.496, 10.661, 22.752], [8.595, 7.672, 19.753], [3.451, 6.719, 18.88], [2.273, 5.018, 18.639], [1.307, 1.955, 20.401], [10.243, 6.209, 14.876], [-0.124, 10.41, 23.778], [8.383, 0.907, 14.525], [0.867, 6.752, 18.552], [2.676, 8.343, 20.528], [4.22, 6.559, 16.784], [2.585, 3.141, 17.436], [5.1, 9.68, 17.868], [6.149, 7.668, 18.532], [5.708, 8.678, 13.594], [3.832, 8.396, 17.138], [2.481, 3.596, 15.644], [-0.845, 2.07, 16.444], [8.286, 5.659, 17.974], [9.206, 5.223, 20.783], [8.327, 5.442, 11.965], [1.572, 8.617, 11.275], [7.876, 7.331, 18.272], [2.078, 2.074, 14.735], [4.358, 5.156, 13.589], [1.507, 0.27, 18.58], [4.032, 0.593, 17.748], [2.655, 5.033, 14.301], [8.485, 3.169, 18.623], [0.987, 1.997, 13.249], [8.202, 7.889, 14.3], [0.858, 5.272, 13.768]]}, "run_times": ["melt and quench of 2 cells with the learned potential PET-MAD, 64 runs (169 atoms): 1,965 to 6,290 s each on 4 vCPUs (AMD EPYC, Intel Xeon).", "r²SCAN relaxation, 128 runs (169 atoms): 113 to 1,026 s each on 16 vCPUs (AMD EPYC, Intel Xeon).", "HSE06 single point, 4 runs (169 atoms): 698 to 1,092 s each on 16 vCPUs (AMD EPYC, Intel Xeon)."]}